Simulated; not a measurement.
{"material": "amorphous Sn₆₀Ga₂₁Al₁₉ oxide", "nominal_atomic_percent": {"Al": 6.79, "Ga": 7.5, "O": 64.29, "Sn": 21.43}, "how_its_cells_were_made": "The learned potential PET-MAD-S 1.6 cooled 6 melts of about 98 atoms (starting temperature 3100 to 3700 K) at 69 to 82 K/ps, with its pressure corrected to DFT's, to 45% of their starting temperature, and then to 300 K in a few ps. VASP, in r²SCAN+rVV10 without spin, then relaxed each glass's atoms and volume at 0 K. Springs kept the hot anions from pairing. So fast a quench leaves more disorder than a real glass has, and the composition may really crystallise or unmix.", "cell": "Number 2 of 6. One cell's values scatter about the glass's.", "atoms_in_the_cell": {"Al": 6, "Ga": 8, "O": 63, "Sn": 21}, "structure": {"method": "A learned potential's quench, last relaxed in r²SCAN+rVV10 by our DFT code.", "cubic_cell_side_angstrom": 10.549, "positions_angstrom": {"Al": [[2.78, 7.4, 9.83], [1.71, 9.59, 1.72], [5.63, 8.77, 7.1], [9.51, 0.03, 2.93], [5.7, 7.17, 9.47], [7.82, 7.31, 6.49]], "Ga": [[5.52, 1.44, 6.81], [5.78, 10.51, 9.83], [8.26, 9.64, 0.65], [7.1, 4.27, 6.56], [4.13, 0.13, 3.69], [6.42, 5.9, 3.64], [9.92, 4.78, 7.08], [1.41, 10.5, 9.22]], "O": [[9.35, 8.68, 5.2], [9.11, 7.97, 7.69], [7.56, 6.75, 9.96], [10.35, 1.78, 3.16], [2.1, 6.82, 3.87], [4.15, 2.45, 6.08], [5.68, 4.4, 7.76], [8.77, 3.18, 7.18], [1.27, 6.52, 9.24], [10.26, 0.13, 8.6], [5.35, 1.42, 3.68], [1.74, 8.05, 0.9], [1.57, 2.91, 5.33], [10.12, 6.89, 3.15], [7.12, 9.02, 6.2], [2.79, 10.53, 5.01], [10.44, 0.84, 5.7], [4.16, 0.44, 10.53], [2.27, 0.86, 7.75], [10.04, 2.63, 9.78], [8.19, 0.69, 7.06], [7.79, 5.91, 2.23], [9.57, 5.22, 8.89], [6.0, 4.2, 2.86], [5.65, 5.22, 0.07], [8.71, 3.81, 4.63], [1.49, 0.38, 0.5], [6.67, 2.54, 5.76], [9.71, 8.69, 0.04], [4.84, 10.32, 6.72], [7.33, 3.32, 9.81], [2.69, 5.58, 0.85], [8.49, 9.12, 2.54], [8.85, 3.66, 1.61], [4.06, 6.5, 8.78], [0.65, 9.84, 3.15], [7.36, 7.1, 4.64], [4.52, 3.09, 0.85], [5.69, 5.06, 5.31], [8.22, 0.49, 4.14], [9.27, 0.58, 1.27], [5.73, 8.93, 8.85], [3.36, 9.55, 2.37], [3.49, 4.23, 3.5], [0.34, 5.73, 5.69], [7.64, 0.3, 9.81], [6.26, 7.01, 7.45], [0.76, 4.54, 2.99], [4.4, 7.69, 0.18], [0.9, 3.85, 7.84], [4.1, 7.97, 6.4], [1.07, 8.82, 6.36], [2.99, 4.9, 6.35], [1.48, 3.14, 0.67], [5.77, 1.64, 8.6], [2.71, 1.46, 2.8], [10.31, 5.67, 0.67], [6.39, 9.46, 0.87], [5.51, 9.26, 3.67], [3.29, 3.3, 9.02], [8.32, 5.62, 6.57], [5.01, 6.66, 2.68], [2.44, 8.99, 8.82]], "Sn": [[1.34, 1.17, 4.29], [4.38, 4.94, 1.72], [0.46, 7.64, 4.82], [2.53, 2.88, 7.2], [9.32, 4.94, 3.14], [9.72, 9.79, 6.9], [3.04, 1.78, 0.84], [1.92, 4.82, 4.65], [7.43, 9.11, 4.21], [0.87, 4.55, 9.75], [8.53, 1.77, 8.81], [1.19, 6.41, 1.94], [10.24, 2.28, 1.18], [5.06, 3.21, 4.37], [2.9, 9.6, 6.85], [4.54, 5.98, 6.92], [4.97, 8.51, 1.86], [9.66, 7.13, 9.48], [5.28, 3.43, 9.47], [8.68, 1.94, 5.44], [7.73, 4.96, 0.4]]}}, "density": {"method": "The volume that VASP's r²SCAN+rVV10 gave after the learned potential's quench.", "known_error": "It was 4% from the measured density (root mean square) in 45 oxide glasses and dense films.", "g_per_cm3": 5.97}, "thermal_conductivity": {"method": "Calculated by the harmonic theory of Allen and Feldman, in r²SCAN+rVV10 without spin, by our plane-wave PAW DFT code. That relaxed the cell's atoms again at its volume, to 0.003 eV/Å, and found its force constants by perturbation theory, at 500 eV and Γ. They were interpolated to 4×4×4 wavevectors, with the long-ranged forces of the Born charges. A mode's diffusivity sums its couplings to the others by the heat flux, and we gave that sum's delta function a Gaussian's standard deviation of 1.2 meV, which is four spacings of the lower half of the modes. The modes have Bose–Einstein statistics, and the structure is frozen at every temperature. Anharmonicity, the long free paths of sound waves, any electrons' heat and a film's interfaces are left out.", "known_error": "It usually reads low, and it failed its check on films. For about 55 bulk oxide glasses at room temperature, it gave a median 0.8 of the measured value, and 0.65 to 1.1 for eight in ten. About a quarter of those were measured as diffusivities, which we multiplied by our own heat capacities. For 19 oxide and nitride films the median was 0.8 too, but that range was 0.5 to 1.6, and it predicted the changes between one laboratory's films no better than assuming none. In–Zn and In–Ga–Zn oxides read 0.45 to 0.75, and no oxide of Hf or Zr could be checked. Other temperatures are nearly unchecked, and the cold values can be much lower still, as Si₃N₄'s was at 100 K.", "at_300_k_w_per_m_k": 0.846, "along_x_y_and_z_at_300_k_w_per_m_k": [0.828, 0.871, 0.839], "by_temperature_w_per_m_k": {"100 K": 0.428, "150 K": 0.587, "200 K": 0.703, "250 K": 0.786, "300 K": 0.846, "400 K": 0.921, "500 K": 0.962, "600 K": 0.988}}, "dielectric_response": {"method": "Perturbation theory in r²SCAN+rVV10 by our DFT code, on a shifted 2×2×2 mesh, with the ions' part from the harmonic modes at Γ. One soft mode can dominate that part in a cell.", "known_error": "These weren't themselves checked against measurements. In 356 oxide cells both constants were a median 2% above those of a method in VASP, whose static constant erred by about 25% against measured oxides. That one was 1.6 to 1.8 times too high for five of nine films with much La or Zr, and only 0.4 to 0.6 of the four highest measured constants, those of Nb₂O₅, SrTa₂O₆, LaLuO₃ and a bismuth borate.", "electronic_dielectric_constant": 3.97, "static_dielectric_constant": 14.9, "mean_born_charges_e": {"Al": 3.02, "Ga": 3.1, "O": -2.04, "Sn": 4.07}}, "run_times": ["r²SCAN+rVV10 relaxation, perturbation theory with a field and Allen–Feldman sums in our DFT code (98 atoms): 585 s on 16 vCPUs (Intel Xeon)."]}